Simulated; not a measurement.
{"formula": "Rb2ZrCl8", "space_group": "C2/m", "property": "band gap", "method": {"name": "HSE06, without phonons or spin–orbit coupling, but for the values that name the coupling", "program": "dft"}, "notes": ["Coordinates of k are in the reciprocal axes of the conventional cell."], "caution": "The crystal's structure or ground state is in some doubt; see the notes after the results.", "structure": {"cell": {"a": 10.531, "b": 8.873, "c": 8.08, "beta": 113.04}, "sites": [["Rb", "4i", 0.2361, 0, 0.6227], ["Zr", "2a", 0, 0, 0], ["Cl", "4i", 0.2383, 0, 0.0141], ["Cl", "4i", 0.4234, 0, 0.3721], ["Cl", "8j", 0.0641, 0.1925, 0.242]], "relaxed_in": "r²SCAN+rVV10", "starting_structure": "a calculated one from the Alexandria database"}, "values": {"band_gap_eV": 4.17, "gap_type": "indirect, but nearly direct", "valence_top_at": "zone-boundary point k = (0, 0, 0.5)", "conduction_bottom_at": "zone-boundary point k = (1, 0, −0.5)", "least_direct_gap_eV": 4.19, "least_direct_gap_at": "zone-boundary point k = (0, 0, 0.5)", "band_gap_with_spin_orbit_eV": 4.17}, "ground_state": {"method": "r²SCAN+rVV10", "program": "dft", "energy_above_hull_meV_per_atom": 70, "band_gap_eV": 3.06, "magnetic_order": "none"}, "notes_on_the_results": {"notes": ["Spin–orbit coupling doesn't change the gap in r²SCAN on this structure, and so is taken not to change HSE06's.", "The remaining notes are on the crystal's structure and ground state.", "The crystal's relaxation moved far from the starting structure."], "on_the_method": {"known_error": "In our tests on ten ionic halides to which it gave 4 to 6 eV, HSE06 was 1.1 to 2.6 eV narrower than the measured band gap."}}, "run_times": {"this_property": ["HSE06 single point with band energies (11 atoms, 18 k-points, bands at 4 k-points): 17 s on 16 vCPUs (Intel Xeon).", "r²SCAN single point, 2 runs (11 atoms): 7 s (32 k-points) and 14 s (120 k-points) on 4 vCPUs (Intel Xeon).", "r²SCAN single point with band energies (11 atoms, 32 k-points, bands at 68 k-points): 12 s on 16 vCPUs (Intel Xeon).", "r²SCAN single point with band energies, 2 runs (11 atoms, 32 k-points): 14 s (bands at 9 k-points) and 16 s (bands at 38 k-points) on 4 vCPUs (Intel Xeon).", "r²SCAN+SOC single point with band energies (11 atoms, 32 k-points, with a search for the band edges over many further k-points): 16 s on 16 vCPUs (Intel Xeon).", "Together these used 15 vCPU-minutes.", "Of these, the runs added for a study of the band edges with spin–orbit coupling (methods run: r²SCAN, r²SCAN+SOC) used 11 vCPU-minutes.", "A calculation may also rest on runs that weren't added for it."]}}